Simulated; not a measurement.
{"formula": "CrSb3(PO4)6", "space_group": "R3", "property": "Bader charges", "method": {"name": "r²SCAN+U (U = 1 eV on Cr), with Bader's analysis of the density", "program": "our DFT code", "known_error": "In our tests on over 100 crystals, our DFT code's and VASP's mean charges of an element differed by 0.01 e in the median, and by about 0.3 e at most, in perchlorates, where our DFT code's match a calculation with all the electrons."}, "notes": ["A Bader charge is not an oxidation state: in a salt it's usually smaller, and in an alloy it also counts how the atoms share the space.", "Our own script averages the atoms' charges, and gives any maximum of the density on a bond between two like atoms of a non-metal or metalloid to those atoms.", "The values leave out spin–orbit coupling.", "The remaining notes are on the crystal's structure and ground state.", "In our tests on oxides, the gap in r²SCAN with a U missed measured ones by 0.5 eV on average, and was about as often too wide as too narrow.", "r²SCAN+U can choose the wrong magnetic order, or give one to a crystal that really has none."], "caution": "The crystal's structure or ground state is in some doubt; see the notes after the results.", "structure": {"cell": {"a": 8.295, "c": 22.231}, "sites": [["Cr", "3a", 0, 0, -0.0003], ["Sb", "3a", 0, 0, 0.2088], ["Sb", "3a", 0, 0, 0.4943], ["Sb", "3a", 0, 0, 0.7029], ["P", "9b", 0.0016, 0.7127, 0.6028], ["P", "9b", 0.0033, 0.2853, 0.0994], ["O", "9b", -0.0011, 0.8029, 0.5422], ["O", "9b", 0.0322, 0.2019, 0.4416], ["O", "9b", 0.0819, 0.22, 0.7537], ["O", "9b", 0.0819, 0.2197, 0.0511], ["O", "9b", 0.1434, 0.4611, 0.8275], ["O", "9b", 0.1638, 0.6938, 0.9297], ["O", "9b", 0.1938, 0.7527, 0.6166], ["O", "9b", 0.1978, 0.7527, 0.3187]], "relaxed_in": "r²SCAN+U (U = 1 eV on Cr)", "starting_structure": "a calculated one from the Alexandria database"}, "values": {"mean_charges_e": {"Cr": 2.04, "Sb": 3.31, "P": 3.91, "O": -1.48}, "mean_basin_volumes_Å3": {"Cr": 7.5, "Sb": 8.4, "P": 2.7, "O": 15.7}}, "ground_state": {"method": "r²SCAN+U", "program": "our DFT code", "energy_above_hull_meV_per_atom": 0, "magnetic_order": "ferromagnetic", "kind_of_order_is_decided_in_this_method": false}, "notes_on_the_results": {"notes": ["The basins leave out 4% of the cell, where the density is under 0.001 electrons per bohr³.", "The remaining notes are on the crystal's structure and ground state.", "The magnetic order is undecided, since the lowest states are too close to rank with confidence. The spins lie 8.3 Å or more apart and hardly couple, so they would be paramagnetic at all but the lowest temperatures."]}, "run_times": {"this_property": ["Our DFT code, r²SCAN+U single point with Bader charges (34 atoms, 128 k-points, spin-polarised): 71 s on 16 vCPUs (AMD EPYC)."]}}